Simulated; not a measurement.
{"formula": "LaSb3O9", "space_group": "Cmcm", "property": "point defect", "of": {"defect": "La vacancy"}, "method": {"name": "HSE06 supercell at one k-point, with the atoms held where r²SCAN left them after a search in PBEsol, and corrected for its size", "program": "VASP 6.6.1, with our DFT code for the band gap and the permittivities, and pydefect 0.10.1 for the correction", "known_error": "This sort of defect wasn't checked systematically, but donors' levels deeper than 0.1 eV were 0.3 eV from measured ones on average, and anion vacancies' 0.5 eV; it binds localised holes less deeply than our study in r²SCAN, by up to 2 eV in the widest gaps."}, "notes": ["Charges from +3 to −3 were calculated, in a supercell of 104 atoms whose images lie 11.0 Å apart. There, at one mean-value k-point, away from Γ, VASP relaxed 42 defect structures with PBEsol, and then, with r²SCAN, the best at each charge that the defect held. A relaxation stops, often at its first step in the second functional, once it is predicted to gain under 4 meV more in the first or 8 meV in the second, and that gain is counted. One that runs out of steps may have up to 50 meV left. The size correction (after Kumagai and Oba) uses a static permittivity of 12.7 to 19.9 by axis.", "Only the nearest neighbours are listed, so longer bonds may be left out.", "The remaining notes are on the crystal's structure and ground state.", "The gap in r²SCAN is typically 20 to 30% too narrow, by our tests."], "caution": "Some of these results are doubtful; see the notes after them.", "structure": {"cell": {"a": 6.556, "b": 8.894, "c": 11.816}, "sites": [["La", "4c", 0, 0.2552, 0.25], ["Sb", "4a", 0, 0, 0], ["Sb", "8f", 0, 0.3783, 0.5917], ["O", "4c", 0, 0.5607, 0.25], ["O", "8f", 0, 0.1638, 0.6151], ["O", "8f", 0, 0.3961, 0.074], ["O", "16h", 0.196, 0.112, 0.0984]], "relaxed_in": "r²SCAN", "starting_structure": "a measured one from the Crystallography Open Database"}, "values": {"host_band_gap_eV": 3.51, "stable_charges": null, "transition_levels": [{"charges": "+1/-1", "above_valence_band_eV": null, "below_conduction_band_eV": null}, {"charges": "-1/-3", "above_valence_band_eV": 1.21, "below_conduction_band_eV": 2.3}]}, "ground_state": {"method": "r²SCAN", "program": "our DFT code", "energy_above_hull_meV_per_atom": 0, "magnetic_order": "none"}, "notes_on_the_results": {"notes": ["VASP then ran HSE06 on five of the defect's structures and on the perfect cell, with the atoms held. Those are the states that were stable in r²SCAN or might become so, and the hybrid hasn't tested any other charge. The valence-band top is the perfect cell's highest level, moved by r²SCAN's step from its k-point to the true top, and the gap of 3.5 eV is HSE06's by our DFT code. These values leave out spin–orbit coupling, which hardly changes the ground state's gap.", "As the Fermi level rises through the gap, the defect's charge seems to go from +1 to −1, then −3. (+1/−1) isn't settled: at a charge of 0, its hole might trap itself in so polar a crystal, and no distortion that would trap it was calculated. Whatever that state's energy, the charges +1 and −1 cross 0.98 eV above the valence-band top and 2.54 eV below the conduction-band bottom, so the acceptor level is at least that deep. The charge of +1 may not be stable at all, since the state at a charge of 0 may lie lower. (−1/−3) lies 1.21 eV above the valence-band top and 2.30 eV below the conduction-band bottom. It takes more than one electron at once, but there the charge −2 lies 0.07 eV higher, so near that a negative U isn't shown.", "Counting from the valence-band top, the study from r²SCAN's energies, in the same gap, has (+3/+1) at 0.10 eV; (+1/−1) unsettled at 0.88 eV; (−1/−2) unsettled at 0.90 eV; (−2/−3) at 1.53 eV. That study's energy at a charge of −2 isn't plain r²SCAN's, whose self-interaction tends to spread a carrier. The trapped hole's energy is taken from its orbital, as calculated in the same structure without that carrier.", "At a charge of −3, its 7 nearest O (at first 2.43 to 2.72 Å away) move by up to 0.6 Å outwards. At a charge of −1, one O atom nearby moves 1.0 Å, and then has 1 O at 1.49 Å, while one other O atom moves 0.6 Å away from the site. At a charge of +1, one O atom nearby moves 1.5 Å, and then has 2 O at 1.48 Å.", "At a charge of +1, HSE06 leaves a force of 1.7 eV/Å, net of any in the perfect cell, on an atom, so that state might gain up to some tenths of an eV by relaxing. With self-interaction taken out, the study in r²SCAN traps a hole 1.53 eV from the valence-band top, at a charge of −2. Methods can differ by half an eV or more on such a carrier, even on one structure.", "At a charge of +1 and −1 at least one starting structure didn't settle, or rearranged the whole cell, and is left out. At a charge of −1 or above, the vacancy's holes can bond the anions around it in many ways. So further starting structures brought those anions together, or moved one towards the empty site. The most promising new structures, if any, were also relaxed in r²SCAN, and count where it finds them clearly lower. A still lower one isn't ruled out.", "HSE06 often makes so wide a gap too narrow, by a few tenths of an eV or, in the widest, by over 2 eV, so levels may lie further from one edge or both than is given, and one just inside the true gap may be missed.", "The remaining notes are on the crystal's structure and ground state.", "The crystal's relaxation began in space group P2_1/m with 26 atoms in the primitive cell, and ended within 0.03 Å of the higher symmetry of space group Cmcm."]}, "run_times": {"this_property": ["Our DFT code, r²SCAN single point (26 atoms, 24 k-points): 29 s on 4 vCPUs (Intel Xeon).", "Our DFT code, r²SCAN single point (26 atoms, 120 k-points): 14 s on 16 vCPUs (AMD EPYC).", "Our DFT code, HSE06 single point (26 atoms, 24 k-points): 1.8 min on 16 vCPUs (AMD EPYC).", "Our DFT code, r²SCAN single point with band energies (26 atoms, 72 k-points, bands at 4 k-points): 9 s on 16 vCPUs (AMD EPYC).", "Our DFT code, r²SCAN DFPT Γ-point phonons, permittivity and Born charges with their ground state (26 atoms, 48 k-points, further k-points of its own for the field's response): 2.1 min on 16 vCPUs (AMD EPYC).", "pydefect, finite-size charge corrections, 55 runs: 2 to 5 s each on 4 vCPUs, summing to 2.4 min.", "Its runs, timed or not, include those on the perfect crystal, and the semilocal search for the defect's structures."]}}